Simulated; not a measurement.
{"formula": "Zn2MoO4(TeO3)", "space_group": "P2_1", "property": "the band gap as a Kohn–Sham gap plus an explicit derivative discontinuity", "method": {"name": "the GLLB-SC potential, starting from the crystal as relaxed in r²SCAN", "program": "GPAW 26.7.0", "run_in": "GLLB-SC", "in_general": "Kuisma and colleagues' potential (2010) models exact exchange, and jumps when an electron is added. It runs self-consistently on the ground state's structure, in any antiferromagnetic order, without spin–orbit coupling. Against measured gaps (Tran and Blaha's list, 2017), at measured cells, ours err by 0.35 eV without bias for 29 common s–p semiconductors. They average 0.8 eV too high for 19 wide-gap insulators, and 0.9 too low for four copper(I) compounds. GPAW gives the levels and the discontinuity, and our own scripts find the band edges. Any check in JDFTx uses pseudopotentials from an atomic solver of our own, since it can't read GPAW's files."}, "structure": {"cell": {"a": 5.163, "b": 8.43, "c": 7.267, "beta": 99.53}, "sites": [["Zn", "2a", 0.0233, 0, 0.2616], ["Zn", "2a", 0.4476, 0.176, 0.9859], ["Mo", "2a", 0.4227, 0.67, 0.4832], ["Te", "2a", 0.0141, 0.8886, 0.8574], ["O", "2a", 0.1882, 0.346, 0.954], ["O", "2a", 0.2057, 0.6972, 0.8689], ["O", "2a", 0.2212, 0.5204, 0.5522], ["O", "2a", 0.2454, 0.8484, 0.4473], ["O", "2a", 0.2522, 0.9891, 0.0487], ["O", "2a", 0.2872, 0.1935, 0.3453], ["O", "2a", 0.4966, 0.1096, 0.7337]], "relaxed_in": "r²SCAN", "starting_structure": "a measured one from the Crystallography Open Database"}, "values": {"band_gap_in_GLLB-SC_in_eV": 5.1, "excess_of_the_least_direct_gap_over_the_band_gap_in_GLLB-SC_in_eV": 0}, "notes_on_the_results": {"notes": ["Band gap in GLLB-SC, by GPAW, on the structure that r²SCAN gave: 5.10 eV, direct, at Γ.", "The Kohn–Sham levels lie 3.87 eV apart, and the derivative discontinuity raises the empty ones by 1.23 eV.", "Band gap in r²SCAN itself, by our DFT code in the ground state: 3.82 eV, indirect, from a point near k = (0, 0.33, 0) to Γ. Here k is in the reciprocal axes of the conventional cell."]}, "run_times": {"this_calculation": ["GPAW, GLLB-SC ground state and band-edge search (22 atoms, 36 k-points): 9.3 min on 16 vCPUs (AMD EPYC)."]}}